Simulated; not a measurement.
{"material": "A free film of zinc blende (F-43m) ZnO with (110) faces, 10 layers of cations thick, in a 2×2 cell, at its crystal's own lattice, with 6 × (H2O taken up) on each face of the cell", "series": ["A free film of a compound in the phase zinc blende (F-43m) with (110) faces, 10 layers of cations thick, in a 2×2 cell, at its crystal's own lattice, with 6 × (H2O taken up) on each face of the cell. What changes is the compound.", "A free film of zinc blende (F-43m) ZnO with (110) faces, 10 layers of cations thick, in a 2×2 cell, at its crystal's own lattice, with n × (H2O taken up) on each face of the cell. What changes is the number n.", "A free film of zinc blende (F-43m) ZnO with (110) faces, 10 layers of cations thick, in a 2×2 cell, at its crystal's own lattice, with both faces ended alike. What changes is the ending."], "method": "Plane-wave PAW DFT in VASP 6.6.1, with static nuclei and a 600 eV cutoff, on a neutral periodic film of Zn40O52H24 with 14 Å of vacuum and a dipole correction. It was cut from the crystal's r²SCAN+rVV10 structure (indexed on a cell of 4.545, 4.545 and 4.545 Å at 90.0°, 90.0° and 90.0°), with a face of 6.428 × 9.091 Å at 90.0°. Energies are on a 3×1 k-mesh that is shifted off Γ. Levels are on a 3×2 one with Γ, which can miss a band's edge, and so are HSE06's energies, as differences from r²SCAN+rVV10's. One-shot HSE06 is HSE06's energy and levels on r²SCAN+rVV10's orbitals, without self-consistency. There is no vibrational energy, substrate or electrode. The learned potential PET-MAD, with an electrostatic term of ours, relaxed 872 arrangements of a face on 1 cut of the crystal, with the inside held, and then 48 whole films. With its steps, r²SCAN+rVV10 relaxed 3 structures, and this is the lowest that keeps the phase. The others ended +0.06 and +0.12 eV from it. No larger cell was searched, and no other phase unless the film fell into it. Its cations were cut only as they can be in the face's smallest cell. Every atom was free, with no symmetry. The other functionals' values are single points on that structure and on its crystal's. By our own marks, a film keeps its phase if at most a twentieth of its middle layers' bonds break, as few are new, and as vectors they lie within 0.35 Å of the crystal's on average. A bond that moves by over 1.2 Å counts as broken.", "known_errors": ["r²SCAN+rVV10's adsorption energies of water, with no vibrations, against 10 heats measured on oxides' powders: 39% off on average (our mark is 25%), and 10 are too large in size; the changes between them are 59% off (mark 50%), and 26 of 33 go the right way. This missed our marks.", "r²SCAN+rVV10's adsorption energies of water and ammonia, with no vibrations, against 6 from thermal desorption off single faces of TiO2 and MgO: 24% off on average (our mark is 25%), and 5 are too large in size; the changes between them are 40% off (mark 50%), and 6 of 6 go the right way. This met our marks.", "r²SCAN+rVV10's surface energies with water, against 7 measured on powders: 62% off on average (our mark is 25%), and 0 are too large in size; the changes between them are 92% off (mark 50%), and 13 of 17 go the right way. This missed our marks.", "The crystals' ionisation energies in HSE06, one-shot or self-consistent, against 9 from photoemission on oxides and GaN: 7% off on average (our mark is 10%), and 3 are too large in size; the changes between them are 71% off (mark 50%), and 24 of 27 go the right way. This missed our marks.", "A search with twice the effort, from another seed, found a lower form, by over 0.02 J/m², in 3 of 34 films with an ending or moved ions that keep their phase. The largest gain was 0.09 J/m², or 8% of their mean surface energy.", "The records give the forms so found, but a film with no such start may have missed as much.", "With hydrogen on the faces, the levels depend on which of several nearly tied arrangements is lowest. In 33 of our first 94 watered films with several forms, those within 0.1 eV of each other differed by over 0.5 eV in the vacuum's step, and by up to 1.9 eV, or 30% of an ionisation energy.", "In PBEsol, Quantum ESPRESSO's energies for each area differ from VASP's by 1.1% on average, in 82 of our bare films.", "On average over the 27 of our bare ZnO films that had both, one-shot HSE06 differs from self-consistent HSE06 by 0.4% in the energy for each area, +0.32 eV (+5.0%) in the ionisation energy and +0.09 eV (+3.4%) in the gap."], "thickness_at_the_crystal's_density_nm": 1.61, "r²SCAN+rVV10_phase": "Of the 96 bonds that its middle has as cut, it has broken 0, and it has made 0 new. As vectors they lie 0.03 Å from the crystal's. The coordination there is 4.0. So it keeps its phase.", "energies": {"about": "The film's energy over that of its crystal and the gases, for the area of its two faces, so it's their mean. The cell takes up 12 H2O, as free molecules at 0 K.", "surface_energy_J_per_m2": {"r²SCAN+rVV10": -0.703, "r²SCAN": -0.677, "PBEsol": -0.694, "LDA": -1.096, "one-shot HSE06": -0.545}, "the_compound's_usual_phase": "wurtzite (P6₃mc)", "the_film's_energy_over_that_phase's_crystal_and_the_gases_meV_per_cation": {"r²SCAN+rVV10": -111.2, "r²SCAN": -105.8, "PBEsol": -112.7, "LDA": -186.6, "one-shot HSE06": -76.8}, "its_own_crystal's_part_of_that_meV_per_cation": {"r²SCAN+rVV10": 17.1, "r²SCAN": 17.6, "PBEsol": 13.9, "LDA": 13.2, "one-shot HSE06": 22.6}, "coverage": "10.27 × (H2O taken up) per nm²", "energy_of_the_change_from_the_bare_film_eV": {"for": "each (H2O taken up)", "r²SCAN+rVV10": -1.242, "r²SCAN": -1.113, "PBEsol": -1.052, "LDA": -1.395, "one-shot HSE06": -0.955, "methods_agree_on_the_sign": "yes"}}, "r²SCAN+rVV10_stress": {"about": "The film's stress beyond its crystal's, as the mean of its two faces. It's positive where a face would shrink, and x is along the cell's first axis.", "surface_stress_N_per_m": {"xx": 1.19, "yy": 0.03, "xy": -0.48}}, "levels_eV": {"the_top's_vacuum_over_the_bottom's": {"r²SCAN+rVV10": -0.01, "r²SCAN": -0.01, "PBEsol": -0.01, "LDA": -0.01}, "about_the_edges": "Against the vacuum beside each face. The film's own edges are its last filled and first empty levels, wherever in the film they lie. The crystal's edges are those of the bulk, placed by the mean potential at the middle layers' cations, so they leave out surface states and confinement.", "the_film's_own_edges": {"r²SCAN+rVV10": {"top": {"ionisation_energy": 5.22, "electron_affinity": 3.75}, "bottom": {"ionisation_energy": 5.23, "electron_affinity": 3.76}, "gap": 1.47}, "one-shot HSE06": {"top": {"ionisation_energy": 6.27, "electron_affinity": 3.45}, "bottom": {"ionisation_energy": 6.28, "electron_affinity": 3.46}, "gap": 2.82}}, "the_crystal's_edges": {"r²SCAN+rVV10": {"top": {"ionisation_energy": 5.19, "electron_affinity": 4.11}, "bottom": {"ionisation_energy": 5.2, "electron_affinity": 4.12}, "gap": 1.08}, "one-shot HSE06": {"top": {"ionisation_energy": 6.24, "electron_affinity": 3.79}, "bottom": {"ionisation_energy": 6.25, "electron_affinity": 3.8}, "gap": 2.45}}, "change_in_the_crystal's_ionisation_energy_from_the_bare_film_as_the_faces'_mean": {"r²SCAN+rVV10": -0.99, "one-shot HSE06": -0.99, "methods_agree_on_the_sign": "yes"}}, "r²SCAN+rVV10_structure": {"about": "Coordinations are Hoppe's effective ones, with their weighted bond lengths. An anion's charge is Bader's, with its hydrogens'. A face's anions are those down to 1.2 Å under its outer layer of cations.", "space_group_within_0.05_A": "P1", "its_cut_leaves_two_like_faces": true, "the_crystal": {"coordination": 4.0, "bond_A": 1.968, "bader_charge_e": 1.26, "anions": ["4 O on 4 cations at 1.97 Å, -1.26 e"]}, "layers_of_cations_from_the_top": {"coordination": [4.8, 4.0, 4.0, 4.0, 4.0, 4.0, 4.0, 4.0, 4.0, 4.8], "bond_A": [2.059, 1.967, 1.97, 1.967, 1.968, 1.968, 1.967, 1.97, 1.967, 2.058], "bader_charge_e": [1.34, 1.27, 1.26, 1.26, 1.26, 1.26, 1.26, 1.26, 1.27, 1.34]}, "spacings_between_them_A": [1.861, 1.514, 1.65, 1.58, 1.628, 1.58, 1.65, 1.515, 1.861], "their_changes_from_the_crystal's_percent": [15.8, -5.8, 2.7, -1.7, 1.3, -1.7, 2.7, -5.7, 15.8], "each_face's_anions_and_any_foreign_ones_inside": {"top": ["2 OH on 1 cation at 1.93 Å, -0.69 e", "2 OH on 2 cations at 2.10 Å, -0.68 e", "4 OH on 3 cations at 2.04 Å, -0.65 e", "2 OH2 on 1 cation at 2.36 Å, -0.02 e"], "bottom": ["2 OH on 1 cation at 1.93 Å, -0.69 e", "2 OH on 2 cations at 2.10 Å, -0.68 e", "4 OH on 3 cations at 2.04 Å, -0.65 e", "2 OH2 on 1 cation at 2.36 Å, -0.02 e"]}, "cell_A": [[6.428, 0.0, 0.0], [0.0, 9.091, 0.0], [0.0, 0.0, 34.0]], "fractional_positions": {"H": "0.3966 0.1538 0.7945; 0.8967 0.1538 0.7945; 0.7335 0.0447 0.7763; 0.2336 0.0446 0.7763; 0.5125 0.3872 0.7737; 0.0124 0.3872 0.7737; 0.0502 0.8504 0.7720; 0.5497 0.8506 0.7720; 0.0302 0.0484 0.7304; 0.5302 0.0484 0.7304; 0.9870 0.5516 0.7301; 0.4870 0.5515 0.7301; 0.7365 0.3008 0.2701; 0.2365 0.3009 0.2701; 0.7796 0.7980 0.2696; 0.2796 0.7980 0.2696; 0.7992 0.5994 0.2281; 0.2997 0.5992 0.2281; 0.7617 0.1368 0.2263; 0.2617 0.1367 0.2263; 0.4832 0.7936 0.2237; 0.9830 0.7935 0.2237; 0.6463 0.9028 0.2055; 0.1458 0.9027 0.2055", "O": "0.2563 0.1503 0.7843; 0.7564 0.1503 0.7843; 0.1670 0.8904 0.7578; 0.6667 0.8904 0.7578; 0.5066 0.3929 0.7455; 0.0066 0.3929 0.7455; 0.9804 0.6368 0.7105; 0.4805 0.6367 0.7105; 0.5086 0.1238 0.7103; 0.0086 0.1238 0.7103; 0.7498 0.3729 0.6684; 0.2498 0.3729 0.6684; 0.7498 0.8758 0.6645; 0.2499 0.8758 0.6645; 0.0015 0.6233 0.6181; 0.5015 0.6233 0.6181; 0.4994 0.1287 0.6170; 0.9994 0.1287 0.6170; 0.2506 0.3746 0.5716; 0.7506 0.3746 0.5716; 0.7505 0.8754 0.5710; 0.2505 0.8754 0.5710; 0.0005 0.6251 0.5237; 0.5005 0.6251 0.5237; 0.0007 0.1254 0.5231; 0.5007 0.1254 0.5231; 0.7505 0.3748 0.4767; 0.2505 0.3748 0.4767; 0.7507 0.8755 0.4767; 0.2507 0.8755 0.4767; 0.5005 0.6248 0.4292; 0.0005 0.6248 0.4292; 0.0005 0.1246 0.4284; 0.5005 0.1246 0.4284; 0.7491 0.8782 0.3830; 0.2491 0.8782 0.3830; 0.7513 0.3729 0.3821; 0.2513 0.3729 0.3821; 0.4995 0.6252 0.3356; 0.9995 0.6252 0.3356; 0.9994 0.1225 0.3317; 0.4994 0.1225 0.3317; 0.7582 0.8734 0.2898; 0.2581 0.8734 0.2898; 0.7300 0.3860 0.2897; 0.2300 0.3860 0.2897; 0.7560 0.1423 0.2546; 0.2559 0.1423 0.2545; 0.4164 0.6394 0.2423; 0.9162 0.6394 0.2423; 0.5060 0.8992 0.2157; 0.0056 0.8992 0.2157", "Zn": "0.7574 0.2706 0.7230; 0.2574 0.2706 0.7230; 0.7329 0.7650 0.7137; 0.2329 0.7650 0.7136; 0.9997 0.4940 0.6642; 0.4997 0.4940 0.6642; 0.4994 0.0013 0.6629; 0.9993 0.0013 0.6629; 0.2494 0.2534 0.6202; 0.7494 0.2534 0.6202; 0.7515 0.7482 0.6179; 0.2515 0.7482 0.6179; 0.0006 0.4989 0.5706; 0.5006 0.4989 0.5706; 0.5005 0.0010 0.5704; 0.0005 0.0010 0.5704; 0.7507 0.2501 0.5243; 0.2507 0.2501 0.5243; 0.7505 0.7503 0.5238; 0.2505 0.7503 0.5238; 0.5005 0.4998 0.4765; 0.0005 0.4998 0.4765; 0.0007 0.0005 0.4758; 0.5007 0.0005 0.4758; 0.2505 0.2489 0.4297; 0.7505 0.2489 0.4297; 0.7505 0.7505 0.4296; 0.2505 0.7505 0.4296; 0.5014 0.4977 0.3823; 0.0014 0.4977 0.3823; 0.9992 0.0030 0.3799; 0.4992 0.0030 0.3799; 0.7490 0.7507 0.3371; 0.2490 0.7507 0.3371; 0.7493 0.2436 0.3360; 0.2493 0.2436 0.3360; 0.4825 0.5142 0.2865; 0.9825 0.5143 0.2865; 0.0068 0.0203 0.2771; 0.5068 0.0203 0.2771"}}, "run_times": ["a crystal's r²SCAN+rVV10 relaxation in VASP, with steps from PET-MAD, 2 runs (2 to 4 atoms): 262 to 283 s each on 8 vCPUs (AMD EPYC).", "a search of the faces with the learned potential PET-MAD, 5 runs (20 to 116 atoms): 55 to 1,380 s each on 16 vCPUs (AMD EPYC, Intel Xeon).", "a film's r²SCAN+rVV10 relaxation in VASP, with steps from PET-MAD (20 atoms): 623 s on 16 vCPUs (Intel Xeon).", "a film's r²SCAN+rVV10 relaxation in VASP, with steps from PET-MAD, 5 runs (116 atoms): 1,350 to 4,783 s each on 32 vCPUs (AMD EPYC, Intel Xeon).", "relaxations with the learned potential PET-MAD (116 atoms): 49 s on 8 vCPUs (AMD EPYC).", "a film's single points in VASP, in r²SCAN+rVV10, r²SCAN, PBEsol and the LDA, with Bader's charges by critic2 (116 atoms): 8,489 s on 32 vCPUs (Intel Xeon).", "a film's one-shot HSE06 single point in VASP, after one in r²SCAN+rVV10 (116 atoms): 6,838 s on 32 vCPUs (Intel Xeon).", "a crystal's single points in VASP, in r²SCAN+rVV10, r²SCAN, PBEsol and the LDA, with Bader's charges by critic2, 4 runs (2 to 8 atoms): 149 to 258 s each on 8 vCPUs (AMD EPYC).", "a crystal's one-shot HSE06 single point in VASP, after one in r²SCAN+rVV10 (8 atoms): 346 s on 16 vCPUs (Intel Xeon).", "a crystal's one-shot HSE06 single point in VASP, after one in r²SCAN+rVV10, 3 runs (2 to 4 atoms): 121 to 370 s each on 8 vCPUs (AMD EPYC, Intel Xeon).", "a film's single points in VASP, in r²SCAN+rVV10, r²SCAN, PBEsol and the LDA, with Bader's charges by critic2 (20 atoms): 473 s on 16 vCPUs (Intel Xeon).", "a film's one-shot HSE06 single point in VASP, after one in r²SCAN+rVV10 (20 atoms): 634 s on 16 vCPUs (AMD EPYC).", "a molecule's r²SCAN+rVV10 relaxation in VASP, and its single points in the other functionals (3 atoms): 457 s on 16 vCPUs (AMD EPYC)."]}